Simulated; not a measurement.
{"fragment": "Ti(CH3)Cp2", "formula": "TiC11H13", "abbreviations": {"Cp": "cyclopentadienyl, C5H5"}, "face": "Al₃Ti(110)", "about": "Part of a network of reactions for the thermal atomic layer deposition of Al3Ti on itself. The slab was cut from the crystal at rev-vdW-DF2's lattice (a = 3.833, c = 8.610 Å), and is 8.1 Å thick, with its lowest 57% of atoms held and Al outermost. In rev-vdW-DF2 it had the lowest surface energy of 23 endings of 9 low-index faces that aren't polar, each in its smallest cell, at chemical potentials midway between those of the film's equilibria with its two neighbouring solids. In rev-vdW-DF2's tests of this slab with Cl, CO and an adatom, a finer k-mesh than the energies' moved an energy of adsorption by up to 0.03 eV (1.9%), a wider cell (where the site was the same) by 0.007 eV (0.5%), and more held layers by 0.07 eV (4.5%), where the percentages are of those energies' mean size.", "method": "Plane-wave PAW DFT. rev-vdW-DF2 made the structures and vibrations, from starts that learned potentials proposed, and r²SCAN+rVV10, optB88-vdW and RPBE are single points on those structures. optB88-vdW is close kin to rev-vdW-DF2, so their agreement shows little, and RPBE has no dispersion, so it binds large fragments too weakly. A star marks what is adsorbed. Each fragment is alone in its cell on a clean face, where a film that grows is crowded and rough. Energies are electronic, with no zero-point energy unless they say so. The slab is Al88Ti24, with its lowest 64 atoms held, in a cell of 1.87 nm² by 27.5 Å, with a dipole correction. Its k-mesh is 2×2 shifted for structures and 2×2 shifted for energies, which are extrapolated from a Gaussian smearing of 0.2 eV. Each energy had a search for lower electronic states. rev-vdW-DF2's also tested for a magnet, and the other methods have spin only where it found one. Free molecules and solids were relaxed in rev-vdW-DF2 too, in cells and meshes of their own, and each method has one cutoff for them and the slab. Atoms count as bonded within 1.22 times the sum of their covalent radii plus 0.1 Å, and hollows of different stacking aren't told apart. Wavenumbers are with the slab held still, so by the reduced mass the stretch of a bond to one of its atoms is too low, by up to about half where that atom is much the lighter.", "search": "The learned potential PET-MAD relaxed 112 starts, which were made by docking it at random sites. It then tried 96 changes to the lowest. Another learned potential relaxed 144 more starts. DFT relaxed 4 of the proposed structures.", "known_errors": ["Against 9 binding energies of H, O and small molecules on Ru, Rh and Ir, derived from measurements, the mean absolute error was 0.33 eV (29% of the mean size) in rev-vdW-DF2, 0.49 (43%) in r²SCAN+rVV10, 0.33 (29%) in optB88-vdW and 0.29 (25%) in RPBE. In rev-vdW-DF2, all of them were too strong. RPBE's error is mostly that of NH₃ and two alkanes, which it binds too weakly or not at all. In rev-vdW-DF2, 7 differences between them of over 0.2 eV (0.61 on average) were 25% off, and 100% had the right sign. So rev-vdW-DF2 missed our pass mark (0.2 eV and 25%, with differences under 50% off and 85% right in sign). Trends between faces are barely tested. No measured case had a halogen, a precursor or a large ligand, or was on Mo or a compound.", "In all 26 whole reactions that were checked against tabulated enthalpies (of metal halides, carbonyls and RuO₄), all four methods put the way from the gaseous precursor to the film too far uphill, by a mean 1.6 to 1.9 eV a molecule (47% to 57% of the mean size). Their spread doesn't show this error, and how it's shared among the steps is unknown.", "A random 75 early fragments were searched again, about three times as hard and from another seed. In rev-vdW-DF2 that found a state over 0.1 eV lower (3% of a mean formation energy) in 6 of them, by at most 0.8 eV. The larger ones among them had had about 50 to 65 starts on PET-MAD, where later ones have 112."], "first_starts_that_became_something_else_on_PET-MAD": {"Ti(CH3)(Cp)* + (Cp)*": 1}, "formation_energy_eV": {"reaction": "Ti(solid) + 11 CH4(g) → Ti(CH3)Cp2* + 15.5 H2(g)", "rev-vdW-DF2": 9.89, "r²SCAN+rVV10": 11.21, "optB88-vdW": 9.73, "RPBE": 12.81, "range": "3.08 eV, 28% of their mean size (1.48 eV without RPBE)", "signs": "agree"}, "in_rev-vdW-DF2": {"bonded": "Ti to 2 Al; C to 1 Al", "bonds_to_the_slab_Å": {"Ti1–Al(s)": [2.98, 3.16], "C2–Al(s)": [2.17]}, "own_bonds_Å": {"Ti1–C2": 2.36, "Ti1–H4": 1.95, "C2–H4": 1.14, "Ti1–C6": 2.35, "Ti1–C8": 2.33, "C6–C8": 1.43, "Ti1–C10": 2.37, "C8–C10": 1.42, "Ti1–C12": 2.4, "C10–C12": 1.41, "Ti1–C14": 2.38, "C6–C14": 1.42, "C12–C14": 1.42, "Ti1–C16": 2.39, "Ti1–C18": 2.34, "C16–C18": 1.42, "Ti1–C20": 2.35, "C18–C20": 1.43, "Ti1–C22": 2.36, "C20–C22": 1.42, "Ti1–C24": 2.38, "C16–C24": 1.41, "C22–C24": 1.43}, "bader_charge_e": -0.31, "bader_charges_e": {"Ti1": 1.43, "C2": -0.7, "C6": -0.17, "C8": -0.17, "C10": -0.14, "C12": -0.12, "C14": -0.14, "C16": -0.12, "C18": -0.17, "C20": -0.17, "C22": -0.14, "C24": -0.13}, "work_function_eV": {"clean": 4.31, "with_it": 3.54}, "largest_move_of_a_slab_atom_Å": 0.3, "wavenumbers_cm-1": "43 49 53 57 69 87 97 163 201 208 248 262 289 302 342 360 387 419 452 587 594 599 600 627 713 775 781 796 802 807 821 825 827 829 833 872 882 896 905 992 997 1006 1008 1041 1048 1050 1058 1124 1125 1239 1245 1282 1306 1352 1356 1367 1372 1416 1419 1428 1429 1442 2515 2937 3013 3086 3104 3111 3115 3130 3133 3138 3145 3151 3158", "poses_and_their_eV_above_it_on_the_structures_mesh": [["Ti to 2 Al; C to 1 Al", 0.0], ["C to 1 Al", 0.63]], "structure_Å": "Ti1 0.00 0.00 2.99; C2 -1.74 1.47 2.37; H3 -2.80 1.18 2.42; H4 -1.38 1.29 3.44; H5 -1.66 2.57 2.30; C6 2.16 0.85 2.61; H7 2.74 0.70 1.71; C8 1.28 1.94 2.88; H9 1.00 2.71 2.17; C10 0.84 1.84 4.23; H11 0.17 2.52 4.74; C12 1.43 0.68 4.79; H13 1.30 0.33 5.80; C14 2.24 0.07 3.79; H15 2.83 -0.83 3.91; C16 -1.87 -1.10 3.99; H17 -2.75 -0.54 4.29; C18 -1.63 -1.65 2.71; H19 -2.30 -1.58 1.85; C20 -0.36 -2.30 2.73; H21 0.07 -2.89 1.92; C22 0.19 -2.11 4.02; H23 1.15 -2.49 4.36; C24 -0.74 -1.37 4.80; H25 -0.62 -1.07 5.84; Al(s) -1.32 1.01 0.30; Al(s) 0.79 -0.68 0.19"}, "run_times": ["a search for a fragment's poses with the learned potential PET-MAD (137 atoms): 1,064 s on 16 vCPUs (Intel Xeon).", "relaxations with a learned potential, and not DFT (137 atoms): 23 s on one shared H100.", "rev-vdW-DF2 relaxation of a slab, 5 runs (112 to 137 atoms): 39 to 1,522 s each on 16 vCPUs (AMD EPYC, Intel Xeon).", "rev-vdW-DF2 single point on a slab, with a search for lower electronic states, 3 runs (112 to 137 atoms): 21 to 436 s each on 16 vCPUs (AMD EPYC, Intel Xeon).", "r²SCAN+rVV10 single point on a slab, with a search for lower electronic states, 2 runs (112 to 137 atoms): 121 to 188 s each on 16 vCPUs (AMD EPYC, Intel Xeon).", "optB88-vdW single point on a slab, with a search for lower electronic states, 2 runs (112 to 137 atoms): 41 to 46 s each on 16 vCPUs (AMD EPYC).", "RPBE single point on a slab, with a search for lower electronic states, 2 runs (112 to 137 atoms): 27 to 97 s each on 16 vCPUs (AMD EPYC, Intel Xeon).", "rev-vdW-DF2 force constants of an adsorbate by finite differences in the DFT code, 5 runs (137 atoms): 719 to 1,029 s each on 16 vCPUs (AMD EPYC, Intel Xeon)."]}